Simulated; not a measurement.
{"formula": "K2LiMnCl6", "space_group": "P-3m1", "property": "band gap", "method": {"name": "HSE06, without phonons or spin–orbit coupling", "program": "The DFT code, with its own PAW data", "known_error": "In our tests on 44 magnetic insulators of 3d metals, HSE06 missed the measured gap, mostly an edge of absorption, by 0.7 eV on average, and was usually too wide."}, "notes": ["HSE06 can hold up moments and open a false gap in a compound that is really a metal, as many with one d electron or a mixed valence are.", "The remaining notes are on the crystal's structure and ground state.", "r²SCAN+U+rVV10 can choose the wrong magnetic order, or give one to a crystal that really has none."], "caution": "The crystal's structure or ground state is in some doubt; see the notes after the results.", "structure": {"cell": {"a": 6.769, "c": 5.953}, "sites": [["K", "2d", "1/3", "2/3", 0.2749], ["Li", "1a", 0, 0, 0], ["Mn", "1b", 0, 0, 0.5], ["Cl", "6i", 0.1654, 0.8346, 0.7369]], "relaxed_in": "r²SCAN+U+rVV10 (U = 1.7 eV on Mn)", "starting_structure": "a calculated one, made by putting other elements into a structure from the Materials Project or the Crystallography Open Database and relaxing it with the learned potential PET-OMat"}, "values": {"band_gap_eV": 0.85, "gap_type": null, "least_direct_gap_eV": null, "sizes_of_the_largest_moments_within_atomic_spheres_μB": {"Mn": 3.93}}, "ground_state": {"method": "r²SCAN+U+rVV10", "program": "dft", "energy_above_hull_meV_per_atom": 27, "band_gap_eV": 0.0, "magnetic_order": "ferromagnetic", "kind_of_order_is_decided_in_this_method": false}, "notes_on_the_results": {"notes": ["By itself the majority spin has a gap of 0.85 eV, and the minority spin one of 4.70.", "The band edges were sought over the whole zone, but the least direct gap wasn't.", "HSE06's state is the lowest that the DFT code found in a search among other orbitals, spin states and valences, in the ground state's cell and magnetic order.", "It lies 16 meV per atom below the state that HSE06 reaches without a search, which has no gap.", "Its orbitals appear to be complex ones, which carry currents even without spin–orbit coupling, since the DFT code gave up the symmetry between k and −k for them.", "Exact exchange can favour those in a structure that is held symmetric, whereas a distortion might favour real orbitals, with another gap.", "The search can miss a lower state, and doesn't try orders of the charges or orbitals that need a larger cell.", "The gap is from a k-mesh of 80 points, and changes by under 1% on one of 252.", "The structure was relaxed as a metal's, since r²SCAN+U+rVV10 leaves it no gap.", "The remaining notes are on the crystal's structure and ground state.", "The magnetic order is undecided, since the lowest states are too close to rank with confidence.", "The Mn ions lie on a symmetry axis and, by a rough count from the net moment, may have their d level partly filled. Uniform strains that split it led to no clearly lower state, but no run started from a Jahn–Teller distortion that alternates from ion to ion. So r²SCAN+U+rVV10 could have missed a gap that needs such a distortion, or an order of the orbitals or charges.", "The crystal comes out as a metal with its U, which suits insulators: a U favours moments, and an order of charges or orbitals that would open a gap can be missed."]}, "run_times": {"this_property": ["HSE06 single point (10 atoms, 80 k-points, spin-polarised): 16 s on 16 vCPUs (Intel Xeon).", "HSE06 search for a lower state of the electrons (10 atoms, 80 k-points, spin-polarised): 5.1 min on 16 vCPUs (Intel Xeon).", "HSE06 single point with a search for the band edges (10 atoms, 80 k-points, spin-polarised): 99 s on 16 vCPUs (Intel Xeon).", "HSE06 single point with a search for the band edges, on a denser k-mesh (10 atoms, 252 k-points, spin-polarised): 2.5 min on 16 vCPUs (Intel Xeon).", "Together these used 2.5 vCPU-hours."]}}